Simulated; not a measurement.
{"material": "a (111) superlattice of perovskite SrTiO₃ and LaAlO₃, with 1 and 1 planes of cations in turn, stress-free", "wanted": "its permittivity, soft modes and gap, as a capacitor's dielectric", "series": ["a (111) superlattice of perovskite SrTiO₃ and another oxide, with 1 and 1 planes of cations in turn, stress-free: that oxide changes", "a (hkl) superlattice of perovskite SrTiO₃ and LaAlO₃, with 1 and 1 planes of cations in turn, stress-free: the layers' plane changes", "a (111) superlattice of perovskite SrTiO₃ and LaAlO₃, stress-free: the number of planes of each changes"], "method": "Plane-wave PAW DFT in VASP 6.6.1 (a patched build, r10), at 0 K and without spin, in a neutral periodic cell, Sr₄La₄Ti₄Al₄O₂₄. It has a cutoff of 600 eV, mostly the GW potentials, a correction for Pulay stress, and 8 k-points, moved a quarter of a step off Γ. The learned potential PET-MAD searched for distortions from 34 shaken starts, and PBEsol relaxed its lowest 3 minima and went on from the lowest. Each functional relaxed the atoms and the lattice itself, and went on downhill wherever a vibration at Γ was unstable, alone or with a strain, whose stiffness was taken from the learned potential. So only distortions with this cell's period were tried. Force constants are by central differences: along all 117 directions in PBEsol, and along the soft and polar ones (12 in r²SCAN+rVV10 and 12 in the LDA) in the others, with PBEsol's between the rest. Optical permittivities and Born charges are by perturbation theory, which VASP doesn't have for meta-GGAs. So each permittivity that is labelled r²SCAN+rVV10 has that functional's structure and forces, but PBEsol's optical part and Born charges on that structure. For fields of 1 MV/cm, the atoms are relaxed at fixed strain under the field's forces on their zero-field Born charges, with the symmetry that the field leaves. Gaps are on a finer mesh through Γ. A hybrid's is for the r²SCAN+rVV10 structure, as PBEsol's gap there plus the hybrid's change from it on a coarse mesh. The dielectric-dependent hybrid is PBE0 with its share of exact exchange set to 1 over PBEsol's mean optical permittivity there.", "definitions": "Permittivities are relative and at fixed strain, for one domain with classical ions at 0 K, and have no part from moving walls, hopping defects or carriers. a, b and c are the conventional axes of the ideal perovskite structure, as this cell deforms them. Where it shears them, values along a, b and c are along the three perpendicular directions that lie nearest to them. A mean is a third of the trace. A numerical range is for every force constant being 0.1 eV/Å² stiffer or softer, and a permittivity is given as over a value where a direction that carries a dipole is too flat to resolve. The permittivity between two fields is the change in electric displacement over the change in field, each applied to the relaxed cell. An axis's soft mode is the lowest transverse vibration that gives at least a tenth of the ions' permittivity along it, or else the one that gives most. Where several give about a tenth, a slight change in the forces can change which that is. A negative frequency is an imaginary one. A polar distortion is one that allows a polarisation which the ions on their ideal sites wouldn't, and may be only a dopant's off-centring. Shifts are from the nearest ideal sites, less the anions' mean shift. Their polarisation has no part from the electrons, and includes that of the atoms that move around a dopant or vacancy, which isn't ferroelectricity. Space groups hold within 0.012 Å, and coordinations are Hoppe's effective ones. A cell's framework is the bonds of the cations on Ti's sites, up to 1.3 times each one's mean length. The cell counts as its phase while it keeps most of the ideal framework's bonds, gains few others, and keeps roughly its shape, so it may be tilted, distorted, or rebuilt around a dopant.", "known_errors": ["Against measurements, where the first method is judged by marks that were set beforehand. In these checks alone, a cell with any polar distortion counts as having a 1/ε of 0, since none of the measured crystals is ferroelectric.", "1/ε of titanates and KTaO₃ at room temperature, in r²SCAN+rVV10, PBEsol and the LDA: 5 values are off by a mean 46%, 61% and 32%, or with signs −43%, −61% and −12% (mark 20%). That misses. Scored again afterwards, with each polar cell's own permittivity: 5 values are off by a mean 36%, 42% and 32%, or with signs −33%, −41% and −12%.", "1/ε of rutile, titanates and BaZrO₃ under 50 K, in r²SCAN+rVV10, PBEsol and the LDA: 6 values are off by a mean 32%, 49% and 31%, or with signs −27%, −49% and −2.7% (mark 20%). That misses.", "1/ε between undoped oxides or their axes, in r²SCAN+rVV10, PBEsol and the LDA: 20 changes are off by 23%, 24% and 26% of their mean size (mark 50%); the sign is right in 20, 20 and 20 of 20 (mark 80%). That passes. Scored again afterwards, with each polar cell's own permittivity: 20 changes are off by 24%, 26% and 26% of their mean size; the sign is right in 20, 19 and 20 of 20.", "Whether a crystal, alloy or strained film is ferroelectric when cold, in r²SCAN+rVV10, PBEsol and the LDA: it's right in 17, 15 and 17 of 19 (mark 80%). That passes.", "SrTiO₃'s permittivity between ±1 MV/cm at room temperature, from a fit that is probably extrapolated, and which of two directions in rutile a field lowers more, in r²SCAN+rVV10, PBEsol and the LDA: 1 value is off by 39%, 54% and 17%, or with signs 39%, 54% and 17% (mark 30%); the sign is right in 1, 1 and 1 of 1 (mark 100%). That misses.", "Undoped oxides' soft modes at room temperature, in r²SCAN+rVV10, PBEsol and the LDA: 11 values are off by a mean 17%, 27% and 15%, or with signs −14%, −27% and −9% (mark 15%). That misses.", "Undoped oxides' lattice constants at room temperature, in r²SCAN+rVV10, PBEsol and the LDA: 12 values are off by a mean 0.2%, 0.3% and 1.2%, or with signs −0.2%, −0.3% and −1.2% (mark 0.5%). That passes.", "Undoped oxides' optical permittivity, which for the first method is PBEsol's on its structure, in r²SCAN+rVV10, PBEsol and the LDA: 7 values are off by a mean 15%, 16% and 15%, or with signs 15%, 16% and 15% (mark 10%). That misses.", "Undoped oxides' gaps, mostly optical ones, in HSE06, the dielectric-dependent hybrid, r²SCAN+rVV10, PBEsol and the LDA: 18 values are off by a mean 8%, 6%, 29%, 42% and 40%, or with signs −2.6%, 3.0%, −29%, −42% and −40% (mark 10%); 11 changes are off by 38%, 20%, 38%, 48% and 43% of their mean size (mark 50%); the sign is right in 10, 11, 10, 9 and 10 of 11 (mark 80%). That passes.", "No superlattice has a check against measurements.", "Undoped SrTiO₃ is slightly ferroelectric here in r²SCAN+rVV10 and PBEsol, but not in the LDA, so a change that undoes this can raise its permittivity. The real crystal isn't polar even when cold, because of its ions' quantum motion, which is left out here.", "A ferroelectric cell's permittivity is that of one frozen domain. So a dopant or strain that makes it more polar can lower it here, and yet raise it at room temperature, by bringing the Curie point nearer. No such permittivity has a check against measurements.", "A finer k-mesh moved a soft mode's force constant by up to 0.1 eV/Å² in rutile, anatase and SrTiO₃, which is about 3% of a permittivity of 100, and 30% of one of 1,000. Equivalent axes can differ by as much. Four cases were repeated whole on finer meshes, which moved their gaps by under 1%.", "In the first 63 repeats in Quantum ESPRESSO, with other potentials, PBEsol's 1/ε differed by a median 3%. Soft crystals differed more: KTaO₃'s permittivity was about 330 here and 2,500 there, and BaO's 109 and 75.", "The learned potential slightly favours polar forms. Of the first 135 cells that were searched again from another seed, two ended lower, by 1 and 4 meV per formula unit. "], "doubts": ["Some of these results are doubtful; see the notes after them."], "static_permittivity_normal_to_the_layers": {"r²SCAN+rVV10": "over 38", "PBEsol": 73.6, "LDA": 39.6}, "static_permittivity_along_a_b_c": {"r²SCAN+rVV10": ["over 41", "over 41", 32.0], "PBEsol": [94.0, 94.0, 32.1], "LDA": [44.5, 44.5, 29.7]}, "mean_static_permittivity": {"r²SCAN+rVV10": "over 38", "PBEsol": 73.4, "LDA": 39.6}, "optical_permittivity_along_a_b_c": {"PBEsol on the r²SCAN+rVV10 structure": [5.22, 5.22, 5.3], "PBEsol": [5.18, 5.18, 5.3], "LDA": [5.18, 5.18, 5.28]}, "normal to the layers": {"static_permittivity's_numerical_range": {"r²SCAN+rVV10": [37.6, "no upper bound"], "PBEsol": [41.7, "no upper bound"], "LDA": [35.0, "no upper bound"]}, "permittivity_between_fields_of_±1_MV_per_cm": {"r²SCAN+rVV10": 44.9, "PBEsol": 53.1, "LDA": 40.9}, "polarisation_gained_in_each_field_uC_per_cm2": {"r²SCAN+rVV10": [3.8, 3.98], "PBEsol": [4.56, 4.66], "LDA": [3.47, 3.6]}, "energy_stored_in_each_field_J_per_cm3": {"r²SCAN+rVV10": [1.73, 1.78], "PBEsol": [1.9, 2.04], "LDA": [1.73, 1.81]}}, "soft_mode_along_a_b_c_per_cm": {"r²SCAN+rVV10": [14, 14, 143], "PBEsol": [20, 20, 143], "LDA": [38, 38, 150]}, "its_share_of_the_ions'_permittivity": {"r²SCAN+rVV10": [0.71, 0.71, 0.26], "PBEsol": [0.66, 0.66, 0.2], "LDA": [0.31, 0.31, 0.17]}, "the_cell's_lowest_and_highest_optical_vibration_per_cm": {"PBEsol": [20, 785]}, "gap_eV": {"r²SCAN+rVV10": 3.41, "PBEsol": 3.06, "LDA": 3.08, "HSE06": 4.63, "dielectric-dependent hybrid": 4.83}, "dielectric-dependent_hybrid's_share_of_exact_exchange": 0.191, "space_group": {"r²SCAN+rVV10": "I-4", "PBEsol": "I-4", "LDA": "I-4"}, "a_b_c_A": {"r²SCAN+rVV10": [3.826, 3.826, 3.851], "PBEsol": [3.819, 3.819, 3.854], "LDA": [3.786, 3.786, 3.821]}, "angles_deg": {"r²SCAN+rVV10": [90.0, 90.0, 90.0], "PBEsol": [90.0, 90.0, 90.0], "LDA": [90.0, 90.0, 90.0]}, "volume_per_formula_unit_A3": {"r²SCAN+rVV10": 56.37, "PBEsol": 56.19, "LDA": 54.78}, "mean_polar_shift_of_Ti_along_a_b_c_A": {"r²SCAN+rVV10": [0.0, 0.0, 0.0], "PBEsol": [0.0, 0.0, 0.0], "LDA": [0.0, 0.0, 0.0]}, "mean_angle_at_the_anions_that_join_octahedra_deg": {"r²SCAN+rVV10": 171.7, "PBEsol": 169.9, "LDA": 170.3}, "what_explains_them_in_r²SCAN+rVV10": {"by_element": {"Sr": {"mean_bond_A": 2.693, "shortest_bond_A": 2.599, "coordination": 11.5, "largest_shift_A": 0.0, "mean_PBEsol_born_charge_along_a_b_c_e": [2.53, 2.53, 2.63]}, "La": {"mean_bond_A": 2.669, "shortest_bond_A": 2.55, "coordination": 11.0, "largest_shift_A": 0.0, "mean_PBEsol_born_charge_along_a_b_c_e": [4.37, 4.37, 4.57]}, "Al": {"mean_bond_A": 1.9, "shortest_bond_A": 1.9, "coordination": 6.0, "largest_shift_A": 0.0, "mean_PBEsol_born_charge_along_a_b_c_e": [3.81, 3.81, 3.84]}, "Ti": {"mean_bond_A": 1.949, "shortest_bond_A": 1.949, "coordination": 6.0, "largest_shift_A": 0.0, "mean_PBEsol_born_charge_along_a_b_c_e": [5.36, 5.36, 5.37]}, "O": {"largest_shift_A": 0.21, "mean_PBEsol_born_charge_along_a_b_c_e": [-2.68, -2.68, -2.73]}}, "framework's_bonds": {"ideal": 48, "lost": 0, "new": 0}, "valence_edge": {"over_the_mean_potential_at_the_oxygen_cores_eV": 122.02, "elements'_shares": {"O": 0.97}}, "conduction_edge": {"over_the_mean_potential_at_the_oxygen_cores_eV": 125.44, "elements'_shares": {"Ti": 0.84, "O": 0.08, "La": 0.07}}}, "changes": {"from": "perovskite SrTiO₃, stress-free", "1000 over the mean static permittivity": {"r²SCAN+rVV10": 15.4, "PBEsol": 10.5, "LDA": 23.8, "methods_agree_on_the_sign": "yes", "note": "In r²SCAN+rVV10 this change is only an estimate, since a direction in this cell is too flat to resolve. With a force constant of 0.02 eV/Å² there, 1000 over that cell's permittivity is 16.9, but it could be from 0 to 26.6."}, "the gap, in eV": {"r²SCAN+rVV10": 1.03, "PBEsol": 0.94, "LDA": 1.1, "HSE06": 1.14, "dielectric-dependent hybrid": 1.41, "methods_agree_on_the_sign": "yes"}}, "r²SCAN+rVV10_structure": {"cell_A": [[7.652, 0.0, 0.0], [0.0, 7.652, 0.0], [0.0, 0.0, 7.703]], "fractional_positions": {"Sr": "0.0000 0.0000 0.0000; 0.0000 0.5000 0.5000; 0.5000 0.0000 0.5000; 0.5000 0.5000 0.0000", "La": "0.0000 0.0000 0.5000; 0.0000 0.5000 0.0000; 0.5000 0.0000 0.0000; 0.5000 0.5000 0.5000", "Al": "0.2500 0.2500 0.2500; 0.2500 0.7500 0.7500; 0.7500 0.2500 0.7500; 0.7500 0.7500 0.2500", "Ti": "0.2500 0.2500 0.7500; 0.2500 0.7500 0.2500; 0.7500 0.2500 0.2500; 0.7500 0.7500 0.7500", "O": "0.2500 0.2500 0.0030; 0.0032 0.2232 0.2543; 0.2768 0.0032 0.2457; 0.2500 0.2500 0.4970; 0.9968 0.2768 0.7543; 0.2232 0.9968 0.7457; 0.2500 0.7500 0.9970; 0.9968 0.7768 0.2543; 0.2232 0.4968 0.2457; 0.2500 0.7500 0.5030; 0.0032 0.7232 0.7543; 0.2768 0.5032 0.7457; 0.7500 0.2500 0.9970; 0.4968 0.2768 0.2543; 0.7232 0.9968 0.2457; 0.7500 0.2500 0.5030; 0.5032 0.2232 0.7543; 0.7768 0.0032 0.7457; 0.7500 0.7500 0.0030; 0.5032 0.7232 0.2543; 0.7768 0.5032 0.2457; 0.7500 0.7500 0.4970; 0.4968 0.7768 0.7543; 0.7232 0.4968 0.7457"}}, "notes_on_the_results": {"doubts": ["In r²SCAN+rVV10, PBEsol and the LDA a vibration that carries a dipole is so soft that the static permittivity normal to the layers is uncertain by more than 20%.", "In r²SCAN+rVV10 and PBEsol a vibration is so flat that the space group, and the directions of any tilts or polarisation, aren't settled."]}, "run_times": ["a search with the learned potential PET-MAD, 3 runs (20 to 40 atoms): 97 to 249 s each on 16 vCPUs (AMD EPYC).", "PBEsol relaxation in VASP, 4 runs (40 atoms): 194 to 610 s each on 32 vCPUs (AMD EPYC).", "PBEsol forces on displaced atoms in VASP, 2 runs (40 atoms): 915 to 1,228 s each on 32 vCPUs (AMD EPYC).", "r²SCAN+rVV10 relaxation in VASP, 2 runs (40 atoms): 782 to 1,298 s each on 32 vCPUs (AMD EPYC).", "PBEsol permittivity and Born charges by perturbation theory in VASP, 2 runs (40 atoms): 1,566 to 1,840 s each on 32 vCPUs (AMD EPYC, Intel Xeon).", "r²SCAN+rVV10 forces on displaced atoms in VASP, 2 runs (40 atoms): 703 to 983 s each on 32 vCPUs (AMD EPYC).", "r²SCAN+rVV10 relaxation under constant forces in VASP, 5 runs (40 atoms): 888 to 1,851 s each on 32 vCPUs (AMD EPYC, Intel Xeon).", "r²SCAN+rVV10 levels on a fine mesh in VASP (40 atoms): 662 s on 32 vCPUs (Intel Xeon).", "PBEsol relaxation under constant forces in VASP, 2 runs (40 atoms): 724 to 791 s each on 32 vCPUs (AMD EPYC).", "PBEsol levels on a fine mesh in VASP, 2 runs (40 atoms): 470 to 1,286 s each on 32 vCPUs (AMD EPYC).", "LDA relaxation in VASP (40 atoms): 679 s on 32 vCPUs (AMD EPYC).", "LDA forces on displaced atoms in VASP (40 atoms): 377 s on 32 vCPUs (Intel Xeon).", "LDA permittivity and Born charges by perturbation theory in VASP (40 atoms): 1,009 s on 32 vCPUs (AMD EPYC).", "LDA relaxation under constant forces in VASP, 2 runs (40 atoms): 626 s each on 32 vCPUs (AMD EPYC).", "LDA levels on a fine mesh in VASP (40 atoms): 323 s on 32 vCPUs (Intel Xeon).", "HSE06 single point in VASP, 3 runs (20 to 40 atoms): 255 to 677 s each on 32 vCPUs (AMD EPYC).", "dielectric-dependent hybrid single point in VASP (40 atoms): 845 s on 32 vCPUs (AMD EPYC).", "PBEsol relaxation in VASP, 6 runs (20 atoms): 97 to 380 s each on 16 vCPUs (AMD EPYC, Intel Xeon).", "PBEsol forces on displaced atoms in VASP, 4 runs (20 atoms): 868 to 1,289 s each on 16 vCPUs (AMD EPYC, Intel Xeon).", "r²SCAN+rVV10 relaxation in VASP, 3 runs (20 atoms): 293 to 1,237 s each on 16 vCPUs (AMD EPYC).", "PBEsol permittivity and Born charges by perturbation theory in VASP, 2 runs (20 atoms): 805 to 1,308 s each on 16 vCPUs (AMD EPYC).", "r²SCAN+rVV10 forces on displaced atoms in VASP, 5 runs (20 atoms): 537 to 840 s each on 16 vCPUs (AMD EPYC).", "LDA relaxation in VASP, 2 runs (20 atoms): 229 to 856 s each on 16 vCPUs (AMD EPYC).", "LDA forces on displaced atoms in VASP, 3 runs (20 atoms): 135 to 360 s each on 16 vCPUs (AMD EPYC).", "PBEsol levels on a fine mesh in VASP, 2 runs (20 atoms): 130 to 176 s each on 16 vCPUs (AMD EPYC)."]}